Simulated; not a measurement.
{"property": "migration barrier, by several methods", "host": "ZnO", "host_structure": "wurtzite", "defect": "interstitial In", "charge": 3, "unpaired_electrons": 0, "definition": "The highest point of the lowest path that was found on which the guest can travel without end in at least one direction, counted from the defect's lowest form (a form is a relaxed local minimum), at a fixed charge and spin. As for diffusion in equilibrium, the path needn't pass through that form, though a guest that starts there has to get out of it first. The guest may take a host atom's site while that atom stays beside it (within 3.3 Å for the lowest form, unless the path has a lower one, and about 4.7 Å on the way, or 0.3 Å more in the larger cell). It leaves out the energy to form the defect, and any trapping at others. That path is r²SCAN's, for travel within the (0 0 1) plane. A rough first look in r²SCAN tried the charges +3 and +1. This one was taken as the lowest of those over part of the gap. It needn't be the stable one at a given Fermi level.", "in_every_method": "The structures are r²SCAN's, in fixed supercells on the host's r²SCAN lattice, and the other methods' values are at those. A method shares the doubts of those that it builds on. There is no zero-point, thermal or spin–orbit term, and the two functionals have no added dispersion term. The values are for supercells with no spin polarisation, and a state with opposite moments on two parts of the defect can be lower. A charged cell has a uniform background, and no correction, which would nearly cancel in a barrier.", "check_against_measurements": "The only measured barriers of interstitials in oxides were of H, Li and He in TiO₂, SnO₂ and In₂O₃. The methods agreed far better with each other than with those. The search can miss a lower form or path, which no later method would mend, and a measured barrier can include trapping or be along a harder direction.", "methods": [{"method": "r²SCAN", "program": "dft", "how": "Plane-wave PAW DFT, on the host's r²SCAN lattice, with the supercell fixed and all atoms free. Forms were relaxed from many starts and joined by climbing-image elastic bands, in r²SCAN at 420 eV, in 96 sites with one mean-value k-point. The search then went on from its low forms and hops in 300 sites with one mean-value k-point. In all it took 156 relaxations and 130 bands in r²SCAN. r²SCAN's barrier is from single points on the deciding structures, at 520 eV with 2×2×2 k-points. Those runs were made earlier, and aren't among the times below.", "known_error": "It missed 5 measured barriers in oxides by 0.42 eV on average (at worst 1.16 too low).", "doubts": ["Some of these results are doubtful; see the notes after them."], "barrier_eV": 1.35, "notes_on_the_results": {"doubts": ["r²SCAN's barrier changed by +0.34 eV from the smaller supercell to the larger, so it may not be converged in the cell's size."]}}, {"method": "HSE06", "program": "dft", "how": "r²SCAN's value, plus the change from r²SCAN to HSE06 in self-consistent single points, in 96 sites at 520 eV with one mean-value k-point.", "known_error": "It missed 5 measured barriers in oxides by 0.44 eV on average (at worst 1.17 too low).", "barrier_eV": 1.46}, {"method": "RPA+ on r²SCAN's orbitals", "program": "dft", "how": "r²SCAN's value, plus the change from r²SCAN to exact exchange with random-phase correlation and a local short-range correction, evaluated once on r²SCAN's orbitals. That is for the whole cell of 96 sites at 500 eV, without the cores' correlation, at the one k-point (½, ½, 0).", "known_error": "It missed 5 measured barriers in oxides by 0.47 eV on average (at worst 1.16 too low). Another k-point moved its change by up to 0.24 eV in a test with a small gap, and by 0.03 or less in four others.", "barrier_eV": 1.5, "each_run_with_its_scf": ["30.7 minutes on 32 vCPUs, with 26 GiB", "35.0 minutes on 32 vCPUs, with 26 GiB"]}, {"method": "RPA+ on HSE06's orbitals", "program": "dft", "how": "HSE06's value, plus the change from HSE06 to exact exchange with random-phase correlation and a local short-range correction, evaluated once on HSE06's orbitals. That is for the whole cell of 96 sites at 500 eV, without the cores' correlation, at the one k-point (½, ½, 0).", "known_error": "It missed 5 measured barriers in oxides by 0.47 eV on average (at worst 1.16 too low). Other k-points moved its change by up to 0.05 eV in five hops in Si and Ge.", "barrier_eV": 1.52, "each_run_with_its_scf": ["43.6 minutes on 32 vCPUs, with 35 GiB", "37.5 minutes on 32 vCPUs, with 35 GiB"]}, {"method": "CCSD(T) embedded in RPA+", "program": "dft", "how": "The value in RPA+ on HSE06's orbitals, plus the change when coupled cluster with singles, doubles and perturbative triples replaces it for a region around the defect, in the same cell and at the same k-point. It keeps about 8 to 11 virtual natural orbitals for each occupied one, with an MP2 correction for more. The rest of the crystal stays in RPA+.", "known_error": "It missed 5 measured barriers in oxides by 0.46 eV on average (at worst 1.13 too low). A larger region or more virtual orbitals moved it by up to 0.03 eV in five simple closed-shell hops.", "why_null": "It wasn't run, since a region of whole shells, with all the nearest neighbours of the atoms that change, would have over about 48 occupied orbitals, the limit that was set for these machines' memory.", "barrier_eV": null}], "structures": {"about": "r²SCAN's places in the smaller cell, in Å, of the atoms near the change, at the minimum and then at the saddle, where like atoms are paired by nearness. The saddle needn't lie beside the minimum, so the arrows needn't show a single hop, and an atom's periodic image may be nearer to the guest than the place that is shown.", "unit_cell_ang": [[3.235, 0.0, 0.0], [-1.618, 2.802, 0.0], [0.0, 0.0, 5.211]], "supercell_ang": [[0.0, 0.0, 10.422], [0.0, 11.207, 0.0], [-9.705, -5.603, 0.0]], "atoms": ["In 0.00 0.00 0.00 → 0.98 0.46 0.66", "Zn 0.00 3.43 -1.70 → -1.20 0.78 -1.37", "O -1.69 -0.99 -0.64 → -1.71 -0.94 -0.71", "O 0.00 2.02 -0.38 → 0.07 1.94 -0.50", "O 0.00 -0.02 2.09 → 0.04 0.01 2.40", "O 1.69 -0.99 -0.63 → 1.79 -0.94 -0.60", "O 0.00 -0.22 -3.26 → -0.12 0.04 -3.05", "O -1.52 4.57 -0.69 → -1.55 4.69 -0.61", "O 1.52 4.57 -0.69 → 1.64 4.80 -0.65", "O -3.22 1.84 -0.59 → -3.00 1.75 -0.64", "O -1.52 2.85 -3.14 → -1.64 2.76 -3.16", "O 1.52 2.85 -3.14 → 1.78 2.87 -3.23", "O 3.25 -0.02 1.99 → 3.06 -0.03 1.90", "Zn -1.68 -1.03 -2.64 → -1.79 -1.20 -2.74", "Zn 1.78 4.84 -2.72 → 1.66 4.74 -2.62", "Zn -1.78 4.84 -2.73 → -1.61 4.66 -2.58", "Zn 0.00 1.63 -3.44 → 0.13 2.01 -3.17", "O 0.00 5.55 -3.17 → 0.00 5.56 -3.24", "O 1.62 2.78 2.18 → 1.55 2.64 1.94", "Zn -1.78 2.80 0.26 → -1.58 2.96 0.20", "Zn -3.19 1.88 -2.56 → -3.33 1.86 -2.66", "Zn 1.78 2.80 0.26 → 1.76 3.03 -0.04", "Zn 3.32 -0.03 0.03 → 3.56 -0.10 -0.08", "Zn -3.32 -0.03 0.03 → -3.33 -0.13 0.11", "Zn 1.69 -1.00 2.63 → 1.68 -1.14 2.92", "Zn 0.00 5.67 0.09 → 0.02 5.68 0.03", "O 3.22 1.84 -0.59 → 3.21 1.80 -0.55", "O -3.20 0.02 -3.21 → -3.25 -0.02 -3.22", "Zn 0.00 1.85 2.77 → -0.07 1.97 2.94", "Zn -1.69 -1.00 2.63 → -1.65 -0.98 2.68", "Zn 1.68 -1.03 -2.64 → 1.58 -0.93 -2.58"]}, "run_times": ["r²SCAN single point, in the DFT code, 2 runs (97 atoms): 10 to 11 s each on 16 vCPUs (AMD EPYC).", "HSE06 single point, in the DFT code, 2 runs (97 atoms): 61 to 67 s each on 16 vCPUs (AMD EPYC).", "RPA+ single point on r²SCAN's orbitals, in the DFT code, 2 runs (97 atoms): 1,846 to 2,101 s each on 32 vCPUs (AMD EPYC).", "RPA+ single point on HSE06's orbitals, in the DFT code, 2 runs (97 atoms): 2,250 to 2,618 s each on 32 vCPUs (AMD EPYC)."]}